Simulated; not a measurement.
{"formula": "Cu2InAlSe4", "space_group": "I-42m", "property": "relaxed structure and formation energy", "method": {"name": "r²SCAN", "program": "dft", "known_error": "On compounds other than oxides and halides in our tests, it missed measured formation enthalpies by 0.06 eV per atom and volumes by 1.6% on average. Its competing phases and elements may have used any of our builds. Put on one zero, their energies agreed within 0.13 meV per atom in nine of ten, but about one magnetic run in fifty ended in another state."}, "notes": ["A learned potential took the relaxation's first steps, and DFT finished it. No distortion of lower symmetry was looked for, except any that an order of spins or orbitals brings, so the crystal may be unstable against one.", "The hull is built from a list of measured and predicted phases of these elements, in the same method. Most of those were relaxed by a learned potential and then loosely by DFT, which in a few left the potential's cell as it was.", "In our tests the cohesive energies of 22 transition metals missed by 0.4 eV per atom on average, and a compound carries its elements' errors in proportion.", "r²SCAN puts Cu's and Ag's filled d levels too high, so such a compound's gap is typically 0.6 to 1.1 eV too narrow, and can close."], "caution": "Some of these results are doubtful; see the notes after them.", "values": {"formation_energy_eV_per_atom": -0.651, "energy_above_hull_meV_per_atom": 5, "cohesive_energy_eV_per_atom": 3.64, "band_gap_eV": 0.43, "gap_is_direct": true, "least_direct_gap_eV": 0.43, "density_g_per_cm3": 5.28, "volume_Å3_per_atom": 23.01, "magnetic_order": "none", "dimensions_of_bonding": 3, "is_polar": false, "nearest_neighbours_Å": {"Al–Se": 2.41, "Cu–Se": 2.42, "In–Se": 2.62}, "neighbours": {"Cu": "4 Se at 2.42 Å [CuSe₄ tetrahedron]", "In": "4 Se at 2.62 Å [InSe₄ tetrahedron]", "Al": "4 Se at 2.41 Å [AlSe₄ tetrahedron, angles 103 to 113°]", "Se": "1 Al at 2.41 Å, 2 Cu at 2.42 Å and 1 In at 2.62 Å"}, "lowest_mixture_of_other_formulas": [{"formula": "CuAlSe2", "space_group": "I-42d", "share_of_atoms": 0.5, "formation_energy_eV_per_atom": -0.753, "structure_is_from": "the Materials Project"}, {"formula": "CuInSe2", "space_group": "I-42d", "share_of_atoms": 0.5, "formation_energy_eV_per_atom": -0.559, "structure_is_from": "the Materials Project"}], "energy_above_that_mixture_meV_per_atom": 5}, "structure": {"cell": {"a": 5.694, "c": 11.354}, "sites": [["Cu", "4d", 0, 0.5, 0.25], ["In", "2a", 0, 0, 0], ["Al", "2b", 0, 0, 0.5], ["Se", "8i", 0.2341, 0.2341, 0.3673]], "relaxed_in": "r²SCAN", "before_relaxation": {"source": "a calculated one from the Alexandria database", "space_group": "I-42m", "cell": {"a": 5.757, "c": 11.463}, "sites": [["Cu", "4d", 0, 0.5, 0.25], ["In", "2a", 0, 0, 0], ["Al", "2b", 0, 0, 0.5], ["Se", "8i", 0.2335, 0.2335, 0.3667]]}}, "notes_on_the_results": {"notes": ["With a gap as narrow as this crystal's, r²SCAN can put the wrong valley lowest, as it does in Ge.", "Through its 4 Se, Cu shares corners with 4 Cu (Cu–Se–Cu 113°), 4 In and 4 Al. Through its 4 Se, In shares corners with 8 Cu and 4 Al. Through its 4 Se, Al shares corners with 8 Cu and 4 In.", "The formation energy is relative to fcc Cu, tetragonal In, fcc Al and trigonal Se.", "Another structure of this formula, one from the Materials Project in space group I-4, lies 1 meV per atom below the crystal, which counts as a tie, and has nearly the same volume.", "No moments survive from a start with parallel spins.", "The band gap is direct, at Γ."]}, "run_times": {"relaxation_and_ground_state": ["The learned potential PET-MAD, first guess at the structure, which DFT may not use (8 atoms): 12 s on 4 vCPUs (AMD EPYC).", "r²SCAN single point, 3 runs (8 atoms): from 8 s (75 k-points, spin-polarised) to 17 s (256 k-points) on 4 vCPUs (AMD EPYC), summing to 33 s.", "r²SCAN relaxation (8 atoms, 5×5×5 k-mesh, 3 steps): 7 s on 4 vCPUs (AMD EPYC).", "r²SCAN single point with band energies, 2 runs (8 atoms, 147 k-points): 9 s (bands at 3 k-points) and 13 s (bands at 70 k-points) on 4 vCPUs (AMD EPYC).", "Together these used 4.9 vCPU-minutes."]}}